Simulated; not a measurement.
{"formula": "C4H8Cl2CuN2O4", "space_group": "C2/c", "property": "relaxed structure and formation energy", "method": {"name": "r²SCAN+rVV10", "program": "dft", "known_error": "On molecular and organic crystals with hydrogen in our tests, none with a Hubbard U, it put 14 formation energies 0.1 eV per atom below their measured enthalpies, and made volumes 5% too small, on average. Its competing phases and elements may have used any of our builds. Put on one zero, their energies agreed within 0.13 meV per atom in nine of ten, but about one magnetic run in fifty ended in another state."}, "notes": ["The hull is built from a list of measured and predicted phases of these elements, in the same method. Most of those were relaxed by a learned potential and then loosely by DFT, which in a few left the potential's cell as it was.", "In our tests the cohesive energies of 22 transition metals missed by 0.4 eV per atom on average, and a compound carries its elements' errors in proportion.", "The formation energy leaves out zero-point energy, which matters with so much hydrogen.", "The cohesive energy is relative to free atoms, and not to free molecules.", "An organic compound can lie far above the hull and still keep, since its bonds change only over high barriers.", "The groups are judged by their atoms' distances, and leave out bonds to metals.", "A label such as H1 counts that element's sites, in the structure's order.", "The formation energy is relative to N₂ molecules, H₂ molecules, fcc Cu, graphite, O₂ molecules and Cl₂ molecules.", "Our list of phases has no other structure of this formula, so none was compared.", "r²SCAN binds monovalent Cu in oxides too weakly against divalent Cu and the metal, by about 0.1 eV for each Cu atom in our test against measurement. So it makes Cu₂O unstable against CuO and Cu, though the real one is stable. r²SCAN binds monovalent Cu in halides too weakly against divalent Cu and the metal, by 0.3 to 0.5 eV for each Cu atom in our tests against measurement. So it makes the real CuCl, CuBr and CuI unstable, and halides with less Cu too stable.", "Its gap is called direct or indirect in the zone of the magnetic cell, which is twice as large as the crystal's primitive cell and folds its bands.", "Without a U, the gap in r²SCAN+rVV10 of a compound with moments on an open d shell can be several times too narrow.", "r²SCAN+rVV10 can choose the wrong magnetic order, or give one to a crystal that really has none."], "values": {"formation_energy_eV_per_atom": -0.461, "energy_above_hull_meV_per_atom": 338, "cohesive_energy_eV_per_atom": 4.14, "band_gap_eV": 1.61, "gap_is_direct": true, "least_direct_gap_eV": 1.61, "density_g_per_cm3": 2.16, "volume_Å3_per_atom": 10.34, "magnetic_order": "antiferromagnetic", "kind_of_order_is_decided_in_this_method": true, "net_moment_μB_per_formula_unit": 0.0, "covalent_groups_of_non_metals_per_formula_unit": {"C4H4N2O2": 1, "H2O": 2}, "dimensions_of_bonding": 0, "is_polar": false, "nearest_neighbours_Å": {"H–O": 0.98, "H–C": 1.08, "N–O": 1.3, "Cu–O": 1.95, "Cu–Cl": 2.26}, "neighbours": {"N": "1 O at 1.30 Å and 2 C at 1.35 Å", "H1 and H2": "1 C at 1.08 to 1.09 Å", "H3 and H4": "1 O at 0.98 to 0.99 Å, facing 1 O at 1.72 to 1.74 Å (O–H···O 169 to 170°)", "Cu": "4 O (2 at 1.95 and 2 at 2.57 Å, the nearest two 180° apart) and 2 Cl at 2.26 Å", "C1 and C2": "1 H at 1.08 to 1.09 Å, 1 N at 1.35 Å and 1 C at 1.37 Å (N–C–C 120°)", "O1": "1 N at 1.30 Å and 1 Cu at 2.57 Å (N–O–Cu 116°)", "O2": "2 H at 0.98 and 0.99 Å (109° apart) and 1 Cu at 1.95 Å", "Cl": "1 Cu at 2.26 Å"}, "lowest_mixture_of_other_formulas": [{"formula": "NH4Cl", "space_group": "P-43m", "share_of_atoms": 0.571, "formation_energy_eV_per_atom": -0.706, "structure_is_from": "the Materials Project"}, {"formula": "CO2", "space_group": "Pa-3", "share_of_atoms": 0.286, "formation_energy_eV_per_atom": -1.384, "structure_is_from": "the Materials Project"}, {"formula": "C", "share_of_atoms": 0.095}, {"formula": "Cu", "share_of_atoms": 0.048}], "energy_above_that_mixture_meV_per_atom": 338}, "measured": ["Measured at 150 K: a = 17.052 Å, b = 5.556 Å, c = 10.425 Å and β = 115.40° (Schlueter et al., Inorganic Chemistry, 2012; COD 4328305). The relaxed volume is 2.7% smaller. In the measured cell, the relaxed fractional coordinates put every atom but H within 0.12 Å of its measured place, and every H within 0.21 Å. A measured place of H is often rough, above all where it was found with X-rays, which hardly see H and put it too near the atom that it is bonded to.", "Measured: volume 10.62 Å³/atom (150 K, diffraction)."], "structure": {"cell": {"a": 16.92, "b": 5.515, "c": 10.303, "beta": 115.44}, "sites": [["N", "8f", 0.0873, 0.0371, 0.5411], ["H", "8f", 0.0527, 0.3419, 0.409], ["H", "8f", 0.1092, 0.275, 0.1656], ["H", "8f", 0.2053, 0.3689, 0.6022], ["H", "8f", 0.2304, 0.0328, 0.766], ["Cu", "4c", 0.25, 0.25, 0], ["C", "8f", 0.0277, 0.191, 0.448], ["C", "8f", 0.0597, 0.1539, 0.0928], ["O", "8f", 0.1708, 0.0718, 0.5813], ["O", "8f", 0.2282, 0.4656, 0.1316], ["Cl", "8f", 0.1193, 0.3549, 0.823]], "relaxed_in": "r²SCAN+rVV10", "before_relaxation": {"source": "a measured one from the Crystallography Open Database", "space_group": "C2/c", "cell": {"a": 17.052, "b": 5.556, "c": 10.425, "beta": 115.4}, "sites": [["N", "8f", 0.0868, 0.0322, 0.5413], ["H", "8f", 0.0491, 0.3203, 0.4144], ["H", "8f", 0.0986, 0.2671, 0.1552], ["H", "8f", 0.2159, 0.39, 0.604], ["H", "8f", 0.2366, 0.028, 0.7854], ["Cu", "4c", 0.25, 0.25, 0], ["C", "8f", 0.0292, 0.1881, 0.4501], ["C", "8f", 0.0582, 0.1564, 0.0913], ["O", "8f", 0.1708, 0.0626, 0.5826], ["O", "8f", 0.2332, 0.4771, 0.1292], ["Cl", "8f", 0.121, 0.3622, 0.8246]]}}, "notes_on_the_results": {"notes": ["DFT reaches this structure both by itself and after a learned potential has taken the relaxation's first steps. No distortion of lower symmetry was looked for, except any that an order of spins or orbitals brings, so the crystal may be unstable against one.", "The strongest bonds, judged by their lengths, form separate C₄H₄O₂N₂ and CuO₂H₄Cl₂ groups, and the shortest contact between those is H–O at 1.72 Å. Between atoms other than H it is Cu–O at 2.57 Å.", "The relaxed crystal is itself among the listed phases, and the Materials Project or the COD lists a sample in its space group."]}, "run_times": {"relaxation_and_ground_state": ["The learned potential PET-MAD, first guess at the structure, which DFT may not use (42 atoms): 21 s on 4 vCPUs (AMD EPYC).", "r²SCAN+rVV10 single point, 12 runs (spin-polarised): from 5 s (42 atoms, 16 k-points, light settings) to 39 s (84 atoms, 12 k-points, light settings) on 16 vCPUs, summing to 3.0 min.", "r²SCAN+rVV10 single point (42 atoms, 16 k-points, light settings): 13 s on 4 vCPUs (Intel Xeon).", "r²SCAN+rVV10 relaxation, 5 runs (spin-polarised): from 25 s (42 atoms, 16 k-points, 7 steps) to 52 s (42 atoms, 120 k-points, 2 steps) on 16 vCPUs, summing to 3.1 min.", "r²SCAN+rVV10 single point with band energies, 2 runs (84 atoms, 60 k-points, spin-polarised): 73 s (bands at 11 k-points) and 5.5 min (bands at 60 k-points) on 16 vCPUs (Intel Xeon).", "Together these used 3.4 vCPU-hours."]}}